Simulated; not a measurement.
{"formula": "BN", "space_group": "P6_3/mmc", "property": "a dopant's or impurity's charge states, levels and formation energy", "of": {"defect": "Ca on B's site"}, "series": ["Guests on B's site in BN (P6_3/mmc)", "Ca on B's site in different crystals"], "results": {"r²SCAN+rVV10": {"method": {"name": "r²SCAN+rVV10 supercell at one k-point, searched from several starting structures in PBEsol, corrected for its size, and set against HSE06's band edges, with the energies of the states that are stable or nearly so from a larger supercell of 200 atoms", "program": "VASP 6.6.1 for the supercells and the alignment of the band edges, and our DFT code for the host's permittivities, gap in HSE06 and competing phases, with our own scripts for the search, the relaxations and the size correction", "known_error": "As it's run here, 23 levels of single acceptors were 0.20 eV from measured ones on average, or 48% of their mean depth, and mostly too deep. It gave no value for 1 more, which may be the harder ones. The tests of the method as it's run here weren't blind: the calculation, and our rules for which values count, were refined after results on those cases had been seen, though nothing was fitted to them. With earlier builds and no larger supercell, a blind test missed our pass mark on 15 acceptors, whose depths were 0.20 eV from measured ones on average (75% of the mean depth), and mostly too large. Formation energies were checked only for 8 interstitial 3d metals in Si, and were 0.43 eV (16%) from measured ones on average, and mostly too low.", "formation_energies": "They are VASP's, all lowered by 0.10 eV, which is our DFT code's difference from it on single points at a charge of −1, each with its own elements. That is because VASP's PAW files here are lighter."}, "values": {"host_band_gap_in_HSE06_eV": 5.51, "stable_charges": [1, 0, -1], "transition_levels": [{"charges": "+1/0", "above_valence_band_eV": 1.47, "below_conduction_band_eV": 4.05}, {"charges": "0/-1", "above_valence_band_eV": 2.48, "below_conduction_band_eV": 3.03}], "formation_energy_with_fermi_level_at_valence_band_top_eV": {"+1": 3.96, "0": 5.42, "-1": 7.9, "-2": 14.29}, "formation_energy_with_fermi_level_in_mid_gap_eV": 5.15, "growth_for_these_energies": {"favours_the_defect": "most", "chemical_potentials_from_elements_at_0_K_eV": {"Ca": -1.6, "B": -1.77}, "in_equilibrium_with": ["N₂ gas at 1000 K and 1 bar", "solid Ca₃B₂N₄ from the Materials Project"]}, "unpaired_electrons": {"+1": 2, "0": 1, "-1": 0}, "capture_of_a_carrier": {"charge_before": 0, "captures": "electron", "zero_phonon_line_eV": 3.03, "relaxation_energy_eV": 0.59, "mean_phonon_energy_meV": 111, "huang_rhys_factor": null, "classical_barrier_to_nonradiative_capture_eV": 2.51, "emission_peak_if_radiative_eV": 2.44, "emission_width_at_300_K_eV": 0.61}}, "bader_charges": {"method": "Bader's partition of r²SCAN+rVV10's density in our DFT code, on VASP's structures and spins, in units of e. They are usually much smaller than formal charges.", "by_the_cell's_charge": {"+1": {"guest": 1.53, "atom_that_it_replaces": 2.31, "nearest_neighbours": [{"element": "B", "count": 2, "mean_charge": 2.28, "in_the_perfect_crystal": 2.31}, {"element": "N", "count": 4, "mean_charge": -1.95, "in_the_perfect_crystal": -2.31}]}, "0": {"guest": 1.48, "atom_that_it_replaces": 2.31, "nearest_neighbours": [{"element": "N", "count": 4, "mean_charge": -2.09, "in_the_perfect_crystal": -2.31}]}, "−1": {"guest": 1.43, "atom_that_it_replaces": 2.31, "nearest_neighbours": [{"element": "B", "count": 2, "mean_charge": 2.28, "in_the_perfect_crystal": 2.31}, {"element": "N", "count": 4, "mean_charge": -2.23, "in_the_perfect_crystal": -2.31}]}}}, "second_code": {"method": "Our DFT code repeated the stable states in r²SCAN+rVV10 as single points on VASP's structures and spins, with its own PAW files and its own energies of the elements. It then searched each for a lower electronic state, with the spin free and the atoms held. The structures, the band edges, any change in a larger supercell and any hydrogen-like estimate are taken from the first calculation, so those aren't checked.", "levels_above_valence_band": {"(+1/0)": {"VASP_eV": 1.47, "dft_eV": 1.43, "difference_as_percent_of_the_gap": -0.6}, "(0/−1)": {"VASP_eV": 2.48, "dft_eV": 2.46, "difference_as_percent_of_the_gap": -0.4}}, "formation_energy_from_the_elements_in_mid_gap": {"VASP_eV": 5.42, "dft_eV": 5.32, "difference_as_percent": -1.8}, "search_by_charge": {"+1": "It found no state more than 0.05 eV lower.", "0": "It found no state more than 0.05 eV lower.", "−1": "It found no state more than 0.05 eV lower."}}, "g0w0": {"method": "Our DFT code ran G₀W₀ from r²SCAN, without spin–orbit coupling, on the host's own cell, with a k-mesh of 6×6×2, and on the defect's closed shells, with the supercell's 96 sites and one k-point. A closed shell's quasiparticle gives the level with the atoms held, and our own code corrects that for the cell's size, taking its charge as a point. VASP's energy of the relaxation that follows is added where an electron leaves, and subtracted where one arrives. A level that takes several electrons at once is the mean of its steps. These levels weren't converged in the cell's size or checked against measurements, and a d or f level can depend strongly on the functional from which G₀W₀ starts.", "host's_gap_eV": 6.34, "levels": {"(0/−1)": {"r²SCAN+rVV10's_level_as_percent_of_HSE06's_gap": 45, "G₀W₀'s_level_above_its_valence_band_eV": 2.75, "as_percent_of_its_gap": 43, "steps": [{"from_charge": -1, "to_charge": 0, "G₀W₀'s_level_with_the_atoms_held_eV": 2.2, "r²SCAN+rVV10's_relaxation_energy_eV": 0.43, "change_in_a_larger_supercell_eV": 0.11}]}}}}, "HSE06": {"method": {"name": "HSE06 supercell at one k-point, with the atoms relaxed from where r²SCAN+rVV10 left them after a search in PBEsol, and corrected for its size, with r²SCAN+rVV10's changes of energy in a larger supercell of 200 atoms", "program": "Our DFT code, after the semilocal runs in VASP 6.6.1, with our own scripts for the search, the relaxations and the size correction", "known_error": "As it's run here, 22 levels of single acceptors were 0.12 eV from measured ones on average, or 29% of their mean depth. It gave no value for 2 more, which may be the harder ones. The tests of the method as it's run here weren't blind: the calculation, and our rules for which values count, were refined after results on those cases had been seen, though nothing was fitted to them."}, "values": {"host_band_gap_eV": 5.51, "stable_charges": [1, 0, -1], "transition_levels": [{"charges": "+1/0", "above_valence_band_eV": 1.3, "below_conduction_band_eV": 4.22}, {"charges": "0/-1", "above_valence_band_eV": 2.3, "below_conduction_band_eV": 3.22}], "capture_of_a_carrier": {"charge_before": 0, "captures": "electron", "zero_phonon_line_eV": 3.22, "relaxation_energy_eV": 0.69, "mean_phonon_energy_meV": 122, "huang_rhys_factor": null, "classical_barrier_to_nonradiative_capture_eV": 2.32, "emission_peak_if_radiative_eV": 2.53, "emission_width_at_300_K_eV": 0.69}}}, "DD-RSH-CAM": {"method": {"name": "DD-RSH-CAM supercell at one k-point, with the atoms relaxed from where r²SCAN+rVV10 left them after a search in PBEsol, and corrected for its size, with r²SCAN+rVV10's changes of energy in a larger supercell of 200 atoms", "program": "Our DFT code, after the semilocal runs in VASP 6.6.1, with our own scripts for the search, the relaxations and the size correction", "known_error": "As it's run here, 20 levels of single acceptors were 0.53 eV from measured ones on average, or 122% of their mean depth, and mostly too deep. We count that as a miss. It gave no value for 4 more, which may be the harder ones. The tests of the method as it's run here weren't blind: the calculation, and our rules for which values count, were refined after results on those cases had been seen, though nothing was fitted to them."}, "values": {"host_band_gap_eV": 6.73, "stable_charges": [1, 0, -1], "transition_levels": [{"charges": "+1/0", "above_valence_band_eV": 1.92, "below_conduction_band_eV": 4.81}, {"charges": "0/-1", "above_valence_band_eV": 3.0, "below_conduction_band_eV": 3.73}], "capture_of_a_carrier": {"charge_before": 0, "captures": "electron", "zero_phonon_line_eV": 3.73, "relaxation_energy_eV": 0.8, "mean_phonon_energy_meV": 128, "huang_rhys_factor": null, "classical_barrier_to_nonradiative_capture_eV": 2.69, "emission_peak_if_radiative_eV": 2.93, "emission_width_at_300_K_eV": 0.76}}}}, "agreement": "The functionals r²SCAN+rVV10, HSE06 and DD-RSH-CAM agree that this defect can turn positive (a donor level) or negative (an acceptor level), and that it is stable at a charge of +1, 0 and −1. A level counts here however deep it is, and needn't dope the crystal. Of the levels that can be compared, (+1/0) differs most: r²SCAN+rVV10, HSE06 and DD-RSH-CAM put it 27%, 24% and 29% of the way up their gaps, and differ by 5% of the gap. These results aren't independent: the hybrids start from r²SCAN+rVV10's structures and spins, or from each other's, and try no other charge, and r²SCAN+rVV10 takes HSE06's band edges.", "formation_energy_from_the_elements_in_mid_gap": {"about": "The guest comes from its element at 0 K, and any atom that it replaces returns to its own, so no compound limits their chemical potentials. The Fermi level is in the middle of HSE06's gap, and each method has its own lowest charge there. The elements have r²SCAN's structures and magnetic orders in each method, but for weak moments and moves worth under 0.05 eV, and any change that r²SCAN found in a larger supercell is added in each. Unless it's noted otherwise, the r²SCAN and rev-vdW-DF2 values are VASP's, shifted by our DFT code's difference from it on single points in r²SCAN. The HSE06 value comes from the same code and supercells as its levels, with no dispersion forces. The rev-vdW-DF2 value comes from single points in VASP on r²SCAN's structures and spins, at each charge within 0.5 eV of the lowest in r²SCAN. HSE06's and rev-vdW-DF2's formation energies haven't been checked against measurements.", "r²SCAN+rVV10": {"program": "VASP, shifted towards our DFT code", "charge": -1, "energy_eV": 5.32}, "HSE06": {"program": "our DFT code", "charge": -1, "energy_eV": 5.88, "by_charge_with_fermi_level_at_valence_band_top_eV": {"+1": 5.04, "0": 6.34, "−1": 8.64}}, "rev-vdW-DF2": {"program": "VASP, shifted towards our DFT code", "charge": -1, "energy_eV": 5.08}, "agreement": {"on_the_sign": "they agree", "spread_eV": 0.8, "spread_as_percent_of_the_mean_size": 15}}, "explaining_quantities": {"about": "These are for the first supercell, and the charges that came out stable, except those whose energy is only an estimate. Each functional relaxes from the last one's structure, and stops once it's predicted to gain under 8 meV more (16 in r²SCAN, after its first step), so distances may be a few hundredths of an Å off its own minimum, or still the last one's. One k-point can split bonds that should be equal, by as much as 6% for a soft centre in a narrow gap, and so a splitting of that size doesn't show a real distortion. A guest's move off its site may be false too. Orbitals are Kohn–Sham ones at the supercell's one k-point, which misses the band edges, and count from that functional's own valence-band top with no correction for the cell's charge, so they aren't transition levels. The nearest atoms needn't all be bonded.", "host_band_edges_on_r²SCAN+rVV10's_structure_with_the_mean_potentials_aligned": {"r²SCAN+rVV10": {"valence_band_top_eV": 0.0, "conduction_band_bottom_eV": 4.76}, "HSE06": {"valence_band_top_eV": -0.55, "conduction_band_bottom_eV": 4.96}}, "host_static_permittivity_in_r²SCAN_principal_values": [3.2, 6.3, 6.3], "r²SCAN+rVV10": {"moments_and_shares": "within VASP's atomic spheres", "nearest_atoms_of_the_replaced_atom_Å": {"N": [1.44, 1.44, 1.44]}, "by_charge": {"+1": {"nearest_atoms_Å": {"N": [2.27, 2.28, 2.3, 2.41], "B": [2.68, 2.69]}, "guest_off_its_site_Å": 1.4, "largest_move_of_a_host_atom_Å": 0.51, "the_cell's_moment_μB": 2, "moment_on_the_guest_μB": 0.0, "highest_filled_orbital": {"eV": -0.04, "percent_on_the_guest": 1}, "lowest_empty_orbital": {"eV": 1.19, "percent_on_the_guest": 3}}, "0": {"nearest_atoms_Å": {"N": [2.16, 2.17, 2.27, 2.47]}, "guest_off_its_site_Å": 1.21, "largest_move_of_a_host_atom_Å": 0.41, "the_cell's_moment_μB": 1, "moment_on_the_guest_μB": 0.01, "highest_filled_orbital": {"eV": 1.11, "percent_on_the_guest": 5}, "lowest_empty_orbital": {"eV": 1.55, "percent_on_the_guest": 5}}, "-1": {"nearest_atoms_Å": {"N": [2.16, 2.16, 2.18, 2.53], "B": [2.62, 2.63]}, "guest_off_its_site_Å": 1.21, "largest_move_of_a_host_atom_Å": 0.57, "the_cell's_moment_μB": 0, "highest_filled_orbital": {"eV": 1.59, "percent_on_the_guest": 5}, "lowest_empty_orbital": {"eV": 4.86, "percent_on_the_guest": 6}}}}, "HSE06": {"moments_and_shares": "Hirshfeld's and Voronoi's, in our DFT code", "nearest_atoms_of_the_replaced_atom_Å": {"N": [1.44, 1.44, 1.44]}, "by_charge": {"+1": {"nearest_atoms_Å": {"N": [2.24, 2.25, 2.27, 2.36], "B": [2.65, 2.65]}, "guest_off_its_site_Å": 1.39, "largest_move_of_a_host_atom_Å": 0.45, "the_cell's_moment_μB": 2, "moment_on_the_guest_μB": 0.03, "highest_filled_orbital": {"eV": -0.01, "percent_on_the_guest": 1}, "lowest_empty_orbital": {"eV": 2.0, "percent_on_the_guest": 3}}, "0": {"nearest_atoms_Å": {"N": [2.14, 2.15, 2.28, 2.42]}, "guest_off_its_site_Å": 1.21, "largest_move_of_a_host_atom_Å": 0.37, "the_cell's_moment_μB": 1, "moment_on_the_guest_μB": 0.02, "highest_filled_orbital": {"eV": 1.04, "percent_on_the_guest": 4}, "lowest_empty_orbital": {"eV": 2.46, "percent_on_the_guest": 4}}, "-1": {"nearest_atoms_Å": {"N": [2.15, 2.15, 2.15, 2.48], "B": [2.63, 2.64]}, "guest_off_its_site_Å": 1.18, "largest_move_of_a_host_atom_Å": 0.53, "the_cell's_moment_μB": 0, "highest_filled_orbital": {"eV": 1.4, "percent_on_the_guest": 4}, "lowest_empty_orbital": {"eV": 5.6, "percent_on_the_guest": 4}}}}, "DD-RSH-CAM": {"moments_and_shares": "Hirshfeld's and Voronoi's, in our DFT code", "nearest_atoms_of_the_replaced_atom_Å": {"N": [1.44, 1.44, 1.44]}, "by_charge": {"+1": {"nearest_atoms_Å": {"N": [2.25, 2.26, 2.28, 2.35], "B": [2.65, 2.66, 2.79]}, "guest_off_its_site_Å": 1.39, "largest_move_of_a_host_atom_Å": 0.46, "the_cell's_moment_μB": 2, "moment_on_the_guest_μB": 0.02, "highest_filled_orbital": {"eV": 0.25, "percent_on_the_guest": 2}, "lowest_empty_orbital": {"eV": 3.46, "percent_on_the_guest": 3}}, "0": {"nearest_atoms_Å": {"N": [2.14, 2.14, 2.29, 2.42]}, "guest_off_its_site_Å": 1.21, "largest_move_of_a_host_atom_Å": 0.38, "the_cell's_moment_μB": 1, "moment_on_the_guest_μB": 0.02, "highest_filled_orbital": {"eV": 0.89, "percent_on_the_guest": 3}, "lowest_empty_orbital": {"eV": 4.07, "percent_on_the_guest": 4}}, "-1": {"nearest_atoms_Å": {"N": [2.14, 2.14, 2.14, 2.49], "B": [2.64, 2.65]}, "guest_off_its_site_Å": 1.15, "largest_move_of_a_host_atom_Å": 0.51, "the_cell's_moment_μB": 0, "highest_filled_orbital": {"eV": 1.26, "percent_on_the_guest": 3}, "lowest_empty_orbital": {"eV": 6.85, "percent_on_the_guest": 4}}}}}, "structure": {"host": {"relaxed_in": "r²SCAN+rVV10", "relaxed_by": "our DFT code", "cell": {"a": 2.501, "c": 6.529}, "sites": [["B", "2c", "1/3", "2/3", 0.25], ["N", "2d", "1/3", "2/3", 0.75]], "starting_structure": "a measured one from the Crystallography Open Database"}, "defect_in_r²SCAN+rVV10": {"supercell_vectors_Å": [[3.751, -6.497, 6.529], [-7.502, 0.0, 6.529], [-5.001, -8.662, 0.0]], "the_16_nearest_atoms_from_the_guest_by_charge_Å": {"+1": [["N", -0.22, 1.43, -1.75], ["N", 1.15, -0.93, -1.73], ["N", -1.53, -0.9, -1.46], ["N", -0.21, -0.14, 2.4], ["B", -0.21, 1.33, 2.32], ["B", 1.06, -0.88, 2.31], ["B", -1.48, -0.87, 2.26], ["B", 1.06, 2.05, -1.7], ["B", 2.33, -0.14, -1.67], ["B", -1.48, 2.05, -1.63], ["B", 1.05, -2.34, -1.64], ["N", 2.3, 1.31, -1.61], ["N", 1.04, 2.02, 2.11], ["N", 2.29, -0.14, 2.09], ["B", -2.73, -0.13, -1.53], ["B", -1.46, -2.32, -1.55]], "0": [["N", 1.33, -0.7, 1.55], ["N", -1.41, -0.68, 1.51], ["N", -0.06, 1.63, 1.57], ["N", -0.04, 0.06, -2.47], ["B", 1.23, -0.67, -2.39], ["B", -1.31, -0.67, -2.39], ["B", -0.05, 1.53, -2.37], ["B", 1.26, -2.09, 1.44], ["B", -1.31, -2.08, 1.44], ["B", 2.51, 0.03, 1.46], ["B", 1.22, 2.22, 1.49], ["B", -2.59, 0.04, 1.41], ["B", -1.33, 2.24, 1.46], ["N", -0.04, -2.8, 1.35], ["N", 2.48, 1.5, 1.4], ["N", -2.57, 1.5, 1.37]], "-1": [["N", -0.03, 2.04, -0.73], ["N", -1.41, -0.29, -1.62], ["N", 1.37, -0.3, -1.66], ["N", -0.03, 0.47, 2.49], ["B", 1.29, -1.69, -1.53], ["B", -1.33, -1.68, -1.53], ["B", 1.24, -0.25, 2.46], ["B", -1.29, -0.25, 2.43], ["N", -0.02, -2.39, -1.42], ["B", 2.5, 0.45, -1.35], ["B", -2.55, 0.45, -1.34], ["B", 1.19, 2.64, -1.03], ["B", -0.03, 1.93, 2.4], ["B", -1.25, 2.65, -1.0], ["N", 1.22, -1.69, 2.29], ["N", -1.27, -1.69, 2.28]]}}}, "notes": {"on all the methods": ["Charges from +1 to −3 were calculated, in a supercell of 96 atoms whose images lie 9.9 Å apart. There, at one mean-value k-point, away from Γ, VASP relaxed 35 defect structures with PBEsol, and then, with r²SCAN+rVV10, the best at each charge that the defect held. A relaxation stops, often at its first step in the second functional, once it is predicted to gain under 4 meV more in the first or 8 meV in the second (16 after its first step), and that gain is counted. One that runs out of steps may have up to 50 meV left. The size correction (after Kumagai and Oba) uses a static permittivity of 3.2 to 6.3 by axis. Of the structures in PBEsol, 12 began from random distortions, at charges of +1, 0 and −1. Where PBEsol left other forms near the best there, the lowest few were relaxed in r²SCAN+rVV10 too. Last, two in PBEsol began from the best structure of a nearby charge. That stage, with its finds carried to nearby charges, lowered the first supercell's own state by 0.06 eV at −1 and 0.05 eV at −2. Since the first supercell's size can decide between close structures, three more of them, at charges of +1, 0 and −1, were relaxed in r²SCAN+rVV10 in a larger one too. No clearly lower state came of that.", "Each layer's mean position in its plane was held, since in a supercell one defect can make whole layers slide, as it couldn't in a large crystal.", "Only the nearest neighbours are listed, so longer bonds may be left out.", "Every value leaves out spin–orbit coupling, which in r²SCAN+rVV10 hardly changes the host's gap.", "The host was relaxed with its symmetry kept. On a coarser k-mesh that both codes took, VASP's gap with the supercell's PAW files differs from our DFT code's in HSE06 by −0.008 eV (−0.1%), and in DD-RSH-CAM by −0.008 eV (−0.1%).", "DD-RSH-CAM's share of exact exchange comes from the electronic permittivity in r²SCAN, and wasn't made self-consistent. Fitted to the screening in the random-phase approximation on r²SCAN's bands, its inverse range is 1.42 Å⁻¹.", "The search can still miss a lower structure. In 91 settled defects of a random sample, twelve further random starting structures at each charge that they held lowered the least energy at some Fermi level by over 0.1 eV in 11, in r²SCAN's first supercell. The median of those falls was 0.4 eV (17% of the gap), and the largest 1.9 eV. Counting unstable charges too, 27 of 424 states fell by over 0.1 eV. This record's values include no such further random structures.", "At a charge of −1 and −2, the stage with random starts replaced the search's earlier state, for a gain of under 0.5 eV. That earlier state may not have gone on to any larger supercell or hybrid, where it could be the lower. ", "To scale any error here, 0.1 eV is 1.8% of this crystal's gap in HSE06. The tests and other runs of ours that the methods' notes cite mostly used earlier builds of the programs."], "on r²SCAN+rVV10": ["Aligned by the mean electrostatic potential, HSE06's valence-band top lies 0.55 eV below r²SCAN+rVV10's, and its conduction-band bottom 0.21 eV above r²SCAN+rVV10's, whose gap is 4.76 eV with the supercell's settings. Unless it is said below, a deep level stays put while those edges move, so its depth changes by that edge's shift.", "With r²SCAN+rVV10, VASP also relaxed the states that are stable or nearly so in a larger supercell, of 200 atoms whose images lie 12.5 Å apart, and corrected them likewise. That changed their energies by −0.08 eV at +1, +0.05 eV at 0 and +0.16 eV at −1. The results include those changes, while the structures and the relaxation that follows a capture are the first cell's. Any other charge takes the change of the nearest one that was repeated. Counting from the valence-band top, the first cell alone gave (+1/0) at 1.33 eV; (0/−1) at 2.37 eV. A still larger cell might move (+1/0), (0/−1) and the formation energy by up to as much again, either way.", "At a charge of −1, it has 4 N at 2.16 to 2.53 Å and 2 B at 2.63 Å, where B had 3 N at 1.44 Å and 2 B at 2.50 Å, and lies 1.2 Å off the site. At a charge of 0, with one unpaired electron and 52% of the atoms' spin on one N, it has 4 N at 2.16 to 2.47 Å, where B had 3 N at 1.44 Å, and lies 1.2 Å off the site. At a charge of +1, with two unpaired electrons and 80% of the atoms' spin on three N, it has 4 N at 2.27 to 2.41 Å and 2 B at 2.69 Å, where B had 3 N at 1.44 Å, and lies 1.4 Å off the site.", "At a charge of 0 the defect can capture an electron from the conduction-band bottom, which frees 3.03 eV. The atoms then move, by 4.6 amu^½ Å in mass-weighted distance, and give 0.59 eV to phonons, so the emission peaks at 2.44 eV. Of that relaxation, 0.14 eV is the correction for the cell's size, mostly for the ions' polarisation beyond it. The motion and its forces are only those within the cell. By the forces that set off that motion, the phonons' mean energy is 111 meV. That makes the band 0.60 eV wide at half its height in the cold, and 0.61 eV at 300 K. The two states' parabolas cross 2.5 eV up, which is the classical barrier to capture without light. Any error in HSE06's gap passes into these energies. Stiff modes rule the phonons' mean energy, and far softer ones the atoms' motion, so that Huang–Rhys factor can't be trusted. In our tests of an earlier version of this method in GaN, emission peaks were 0.15 to 0.9 eV too low, or 4 to 26% of its gap.", "N₂ is taken as no richer than at 1000 K and 1 bar, and all else is at 0 K.", "The supercell's shape and volume were held, and the strain around this Ca reaches its images, so the formation energies may be too high or too low.", "At a charge of −2, where it isn't stable, the last carriers may be the band's own, which only so small a cell holds near the defect. HSE06 often makes so wide a gap too narrow, by a few tenths of an eV or, in the widest, by over 2 eV, so levels may lie further from one edge or both than is given, and one just inside the true gap may be missed. The edges' error also passes into the formation energies of charged states, and of those with a shallow or localised carrier.", "The chemical potentials rest on energies at 0 K in r²SCAN+rVV10, by our DFT code, of the elements, the host and any competing phases, each relaxed within its symmetry and searched for lower magnetic states in small cells. Those phases were picked from lists of known and predicted crystals by earlier calculations and learned potentials' estimates, so one may have been missed. Unmeasured cells that seem to be only the host with a little of the guest weren't counted.", "The potentials depend on a compound of which our lists have no measured structure. If it isn't really so stable, the defect would usually cost less."], "on HSE06": ["Our DFT code then relaxed the perfect cell and four of the defect's structures in HSE06, on the same lattice but without dispersion forces. The perfect cell's atoms hardly moved. The valence-band top is the perfect cell's highest level, moved by HSE06's step from its k-point to the true top, and the gap of 5.5 eV is HSE06's by our DFT code.", "At each structure's end our DFT code searched for a lower electronic state, with the net spin free. The atoms were held in that search, so it can miss a state that is lower only once they have moved. For the states that count it found none more than 0.03 eV lower.", "With r²SCAN+rVV10, VASP also relaxed the states that are stable or nearly so in a larger supercell, of 200 atoms whose images lie 12.5 Å apart, and corrected them likewise. That changed their energies by −0.08 eV at +1, +0.05 eV at 0 and +0.16 eV at −1. HSE06 wasn't run in that cell, and its energies at those charges are given the same changes. A still larger cell might move a level by up to as much again, either way. Any other charge takes the change of the nearest one that was repeated.", "As the Fermi level rises through the gap, the defect's charge goes from +1 to 0, then −1. (+1/0) lies 1.30 eV above the valence-band top and 4.22 eV below the conduction-band bottom. (0/−1) lies 2.30 eV above the valence-band top and 3.22 eV below the conduction-band bottom.", "Counting from the valence-band top, the study from r²SCAN+rVV10's energies, in the same gap, has (+1/0) at 1.46 eV; (0/−1) at 2.48 eV.", "At a charge of −1, it has 4 N at 2.15 to 2.48 Å and 1 B at 2.63 Å, where B had 3 N at 1.44 Å and 1 B at 2.50 Å, and lies 1.2 Å off the site. At a charge of 0, with one unpaired electron and 60% of the atoms' spin on one N, it has 4 N at 2.14 to 2.42 Å, where B had 3 N at 1.44 Å, and lies 1.2 Å off the site. At a charge of +1, with two unpaired electrons and 75% of the atoms' spin on three N, it has 4 N at 2.24 to 2.36 Å and 2 B at 2.65 Å, where B had 3 N at 1.44 Å, and lies 1.4 Å off the site.", "The defect's own relaxation in HSE06 gained 0.03 eV at +1, 0.04 eV at 0, 0.03 eV at −1 and 0.09 eV at −2.", "At a charge of 0 the defect can capture an electron from the conduction-band bottom, which frees 3.22 eV. The atoms then move, by 4.1 amu^½ Å in mass-weighted distance, and give 0.69 eV to phonons, so the emission peaks at 2.53 eV. Of that relaxation, 0.13 eV is the correction for the cell's size, mostly for the ions' polarisation beyond it. The motion and its forces are only those within the cell. By the forces that set off that motion, the phonons' mean energy is 122 meV. That makes the band 0.68 eV wide at half its height in the cold, and 0.69 eV at 300 K. The two states' parabolas cross 2.3 eV up, which is the classical barrier to capture without light. Any error in HSE06's gap passes into these energies. Stiff modes rule the phonons' mean energy, and far softer ones the atoms' motion, so that Huang–Rhys factor can't be trusted. This hybrid's light, as it's calculated here, wasn't checked against measurement.", "HSE06 often makes so wide a gap too narrow, by a few tenths of an eV or, in the widest, by over 2 eV, so levels may lie further from one edge or both than is given, and one just inside the true gap may be missed.", "The search can miss holes that are trapped on separate anions, and the hybrid was given a further start for them only where its notes say so, on one choice of atoms. So a state with several holes may lie lower than any here, by some tenths of an eV or more, which would move or add levels on the valence band's side."], "on DD-RSH-CAM": ["Our DFT code then relaxed the perfect cell and four of the defect's structures in DD-RSH-CAM, on the same lattice but without dispersion forces. The perfect cell's atoms hardly moved. The valence-band top is the perfect cell's highest level, moved by DD-RSH-CAM's step from its k-point to the true top, and the gap of 6.7 eV is DD-RSH-CAM's by our DFT code. DD-RSH-CAM's share of exact exchange falls from 100% at short range to 26% at long range, which is the inverse of the crystal's electronic permittivity, and is half way between at 0.3 Å.", "At each structure's end our DFT code searched for a lower electronic state, with the net spin free. The atoms were held in that search, so it can miss a state that is lower only once they have moved. For the states that count it found none more than 0.03 eV lower.", "With r²SCAN+rVV10, VASP also relaxed the states that are stable or nearly so in a larger supercell, of 200 atoms whose images lie 12.5 Å apart, and corrected them likewise. That changed their energies by −0.08 eV at +1, +0.05 eV at 0 and +0.16 eV at −1. DD-RSH-CAM wasn't run in that cell, and its energies at those charges are given the same changes. A still larger cell might move a level by up to as much again, either way. Any other charge takes the change of the nearest one that was repeated.", "As the Fermi level rises through the gap, the defect's charge goes from +1 to 0, then −1. (+1/0) lies 1.92 eV above the valence-band top and 4.81 eV below the conduction-band bottom. (0/−1) lies 3.00 eV above the valence-band top and 3.73 eV below the conduction-band bottom.", "Counting from the valence-band top, the study from r²SCAN+rVV10's energies, in HSE06's gap of 5.5 eV, has (+1/0) at 1.46 eV; (0/−1) at 2.48 eV. That puts (+1/0) 4.05 eV and (0/−1) 3.03 eV below HSE06's conduction-band bottom.", "At a charge of −1, it has 4 N at 2.14 to 2.49 Å, where B had 3 N at 1.44 Å, and lies 1.1 Å off the site. At a charge of 0, with one unpaired electron and 69% of the atoms' spin on one N, it has 4 N at 2.14 to 2.42 Å, where B had 3 N at 1.44 Å, and lies 1.2 Å off the site. At a charge of +1, with two unpaired electrons and 79% of the atoms' spin on three N, it has 4 N at 2.25 to 2.35 Å and 2 B at 2.65 Å, where B had 3 N at 1.44 Å, and lies 1.4 Å off the site.", "The defect's own relaxation in DD-RSH-CAM gained 0.06 eV at +1, 0.13 eV at 0, 0.10 eV at −1 and 0.21 eV at −2.", "At a charge of 0 the defect can capture an electron from the conduction-band bottom, which frees 3.73 eV. The atoms then move, by 3.5 amu^½ Å in mass-weighted distance, and give 0.80 eV to phonons, so the emission peaks at 2.93 eV. Of that relaxation, 0.14 eV is the correction for the cell's size, mostly for the ions' polarisation beyond it. The motion and its forces are only those within the cell. By the forces that set off that motion, the phonons' mean energy is 128 meV. That makes the band 0.75 eV wide at half its height in the cold, and 0.76 eV at 300 K. The two states' parabolas cross 2.7 eV up, which is the classical barrier to capture without light. Any error in DD-RSH-CAM's gap passes into these energies. Stiff modes rule the phonons' mean energy, and far softer ones the atoms' motion, so that Huang–Rhys factor can't be trusted. This hybrid's light, as it's calculated here, wasn't checked against measurement.", "The search can miss holes that are trapped on separate anions, and the hybrid was given a further start for them only where its notes say so, on one choice of atoms. So a state with several holes may lie lower than any here, by some tenths of an eV or more, which would move or add levels on the valence band's side."]}, "run_times": ["HSE06 single point, with a search for lower states, in our DFT code (96 atoms): 127 s on 8 vCPUs (AMD EPYC).", "HSE06 relaxation, with a search for lower states, in our DFT code, 2 runs (96 atoms): 59 to 248 s each on 8 vCPUs (AMD EPYC, Intel Xeon).", "HSE06 band edges of the host in our DFT code (4 atoms): 4 s on 16 vCPUs (AMD EPYC).", "HSE06 relaxation, with a search for lower states, in our DFT code, 4 runs (96 atoms): 16 to 35 s each on one H200.", "DD-RSH-CAM single point, with a search for lower states, in our DFT code (96 atoms): 214 s on 8 vCPUs (AMD EPYC).", "DD-RSH-CAM relaxation, with a search for lower states, in our DFT code, 2 runs (96 atoms): 92 to 314 s each on 8 vCPUs (AMD EPYC).", "DD-RSH-CAM band edges of the host in our DFT code (4 atoms): 5 s on 16 vCPUs (AMD EPYC).", "DD-RSH-CAM relaxation, with a search for lower states, in our DFT code, 4 runs (96 atoms): 23 to 39 s each on one H200.", "HSE06 single point, with a search for lower states, in our DFT code (96 atoms): 8 s on one H200.", "DD-RSH-CAM single point, with a search for lower states, in our DFT code (96 atoms): 10 s on one H200.", "HSE06 single point of a reference in our DFT code, 2 runs (1 to 12 atoms): 14 to 19 s each on 8 vCPUs (AMD EPYC).", "r²SCAN+rVV10 single point, with a search for lower states, in our DFT code, 4 runs (96 atoms): 46 to 129 s each on 8 vCPUs (AMD EPYC).", "r²SCAN+rVV10 single point of a reference in our DFT code, 2 runs (1 to 12 atoms): 4 to 7 s each on 8 vCPUs (AMD EPYC).", "G₀W₀ of the host in our DFT code (4 atoms): 4 s on 32 vCPUs (AMD EPYC).", "G₀W₀ of a doped supercell in our DFT code (96 atoms): 39 s on 16 vCPUs (AMD EPYC)."]}